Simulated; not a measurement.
{"formula": "La5NiGa2", "space_group": "Pbam", "property": "magnetic ground state among collinear orders", "method": {"name": "r²SCAN", "program": "dft", "known_error": "On metals of V to Ni other than oxides and halides in our tests, it told rightly whether a magnet has a net moment or is an antiferromagnet in 82 of 96, made strong magnets' net moments 14% too large on average, and gave moments to 13 of 22 that have no magnetic order. Its competing phases and elements may have used any of our builds. Put on one zero, their energies agreed within 0.13 meV per atom in nine of ten, but about one magnetic run in fifty ended in another state."}, "structure": {"cell": {"a": 7.858, "b": 12.279, "c": 4.815}, "sites": [["La", "2a", 0, 0, 0], ["La", "4g", 0.1366, 0.2979, 0], ["La", "4h", 0.1809, 0.5801, 0.5], ["Ni", "2c", 0, 0.5, 0], ["Ga", "4h", 0.0814, 0.8366, 0.5]], "relaxed_in": "r²SCAN", "starting_structure": "a calculated one from the Alexandria database"}, "values": {"magnetic_order": "none", "kind_of_order_is_decided_in_this_method": true, "net_moment_μB_per_formula_unit": 0.0}, "ground_state": {"method": "r²SCAN", "program": "dft", "energy_above_hull_meV_per_atom": 25}, "notes_on_the_results": {"notes": ["No lower state came from starting with parallel or opposed spins."]}}